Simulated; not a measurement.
{"material": "amorphous SiO₂/largely crystalline HfO₂ with an oxide layer of 75% Lu and 25% Rb", "family": "dipole layers between amorphous silica and largely crystalline hafnia", "design": {"dopant": "Rb", "codopant": "Lu", "share": 75}, "added_cations_1e14_per_cm2": {"Lu": 5.44, "Rb": 1.81}, "method": "Learned potentials made this structure. NEP89 quenched the two films, and PET-MAD relaxed them, and then, with every mass set to 25 u, melted the middle of the stack at 5000 K, held it at 3200 K for 4.5 ps, cooled it to 1400 K in 9 ps and then to 100 K, and relaxed it. r²SCAN at 500 eV (PAW, Γ point, dipole correction) then relaxed it for up to 12 steps, towards 0.12 eV/Å. Atoms tagged 0 stayed where the potentials put them, and those tagged 2 moved as one body. The undoped stacks' and crystalline oxides' values were calculated beforehand in the DFT code, with the same PAW files. A threshold shift is the vacuum step of a blank, which is the same stack with a layer of HfO₂, less this stack's.", "check_against_measurements": "This method missed its check: for six elements, differences between mean shifts were 0.32 V off, where 0.25 was allowed and predicting no change gives 0.44. That supports a large change's direction, and not its size. The other quantities are unchecked. No measured shift was compared for Lu. No measured shift was compared for Rb.", "limits": "There is no silicon channel, gate metal or fixed charge, and the layer was put at the interface by hand. The potentials have no explicit long-range electrostatics. PET-MAD's energies favour large dipoles more than r²SCAN's do, so it probably exaggerates differences between layers. The slab's free faces can set its gap. The melt's height is fixed by an assumed volume for each oxide, which the added thickness mostly repeats.", "note": "This is one small glass. Its step scatters from glass to glass by 0.6 to 1.2 V, depending on the layer, so only the mean of many is a prediction. A state's shares are as the DFT code divides it among the atoms, and another division would give other shares.", "zero_of_the_shifts": "The blank only adds HfO₂ to HfO₂, which should shift nothing, yet its vacuum step lies 0.26 ± 0.05 V from that of the stack with no layer, for an unknown cause. So the zero of these shifts is unsure by about that much, and those from the blank were mostly more negative than the measured ones.", "threshold_shift_of_all_cells_V": {"mean": -0.663, "standard_error": 0.092, "cells": 127, "mean_from_the_stack_with_no_layer": -0.401}, "r2SCAN": {"vacuum_step_hafnia_less_silica_eV": -1.411, "slab_gap_eV": 4.246, "highest_filled_state_shares": {"O": 0.91, "Si": 0.03, "Hf": 0.0, "Rb": 0.0, "Lu": 0.05}, "lowest_empty_state_shares": {"O": 0.4, "Si": 0.0, "Hf": 0.6, "Rb": 0.0, "Lu": 0.0}, "threshold_shift_V": -0.265, "largest_force_left_eV_per_angstrom": 0.354, "dopants": {"Lu": {"effective_coordination_number": 5.0, "oxygen_bond_angstrom": 2.169, "share_of_its_oxygens_on_Si": 0.37, "share_of_its_oxygens_on_Hf": 0.74}, "Rb": {"effective_coordination_number": 7.36, "oxygen_bond_angstrom": 3.015, "share_of_its_oxygens_on_Si": 0.65, "share_of_its_oxygens_on_Hf": 0.47}}, "Si_O_Si_bridges": 42, "oxygens_on_one_Si": 12, "O_O_bonds": 0}, "structure_from_the_learned_potentials": {"cell_angstrom": [10.5, 10.5, 29.0], "elements": "O O O O Si O O Si Si Si O O Si O O O O Si Si O O O O O Si Si O Si O O O O O Si Si Si O Si Si Si Si O O O O O O Si O O O O O O O O O O Si Si Si O O Si O O Si O O O Si O O O Hf O O Hf O O O Hf O O Hf O Hf Hf O O O O Hf Hf Hf O O O Hf Hf O O O O O O O Hf Hf Hf Hf O O Hf Hf O O O O Hf O O Hf Hf O Hf O Hf O O O Hf O O O O O O Hf O O O O O Rb O Rb O Lu O Lu Lu O Lu O O O O O O Lu Lu", "tags": "010010111110011101101110100110101000000001110010011010100001000001101110212112121222212221121112211222222211111112221111121121121212121222221211111111111111111111", "positions_angstrom": [[6.782, 2.084, 7.393], [9.389, 8.452, 10.577], [2.41, 1.189, 8.191], [6.141, 0.869, 5.154], [1.481, 5.063, 12.142], [6.708, 7.78, 6.422], [5.641, 5.249, 12.623], [3.788, 0.026, 14.735], [10.225, 5.073, 9.713], [6.2, 8.446, 11.617], [1.19, 1.227, 10.489], [4.824, 8.987, 5.274], [7.979, 6.825, 6.84], [5.039, 2.122, 11.798], [4.86, 7.609, 12.019], [0.849, 5.69, 10.756], [10.348, 5.186, 8.075], [2.274, 0.465, 9.606], [8.439, 7.444, 9.804], [9.706, 1.882, 7.796], [4.272, 0.902, 16.032], [8.526, 4.342, 14.452], [8.834, 5.845, 10.095], [5.014, 4.557, 7.591], [4.611, 2.042, 10.226], [10.426, 5.354, 6.46], [1.465, 5.712, 6.008], [0.44, 2.459, 11.222], [2.06, 9.396, 9.286], [2.702, 5.34, 8.286], [10.137, 3.505, 10.207], [10.083, 3.88, 5.903], [10.165, 1.81, 12.476], [9.359, 0.531, 8.63], [7.016, 2.098, 5.78], [4.957, 0.007, 5.882], [5.346, 5.989, 5.332], [6.513, 0.741, 8.25], [1.21, 9.049, 7.914], [5.143, 7.518, 5.942], [9.977, 2.309, 6.249], [6.894, 7.691, 10.328], [3.789, 8.987, 15.246], [1.585, 3.458, 11.892], [9.336, 6.486, 5.965], [7.905, 10.429, 8.269], [3.659, 0.762, 10.301], [2.366, 6.455, 7.159], [0.948, 1.643, 5.914], [7.296, 8.832, 12.731], [6.005, 1.495, 9.588], [7.331, 5.355, 7.029], [0.546, 5.258, 13.525], [8.602, 1.874, 5.44], [4.02, 3.393, 9.614], [1.222, 7.476, 7.704], [6.362, 3.542, 5.38], [3.753, 7.246, 6.805], [2.174, 0.802, 6.594], [4.514, 6.031, 11.8], [5.979, 4.816, 6.31], [10.334, 9.829, 8.189], [5.356, 10.391, 7.479], [4.13, 4.898, 8.907], [1.809, 9.721, 6.566], [2.969, 5.712, 12.34], [5.68, 0.679, 12.213], [3.577, 0.885, 5.774], [9.191, 0.916, 10.164], [4.591, 5.804, 10.15], [9.79, 5.398, 14.636], [8.545, 7.534, 8.16], [7.854, 5.591, 22.02], [6.948, 9.367, 15.642], [2.603, 6.71, 22.317], [4.235, 2.051, 18.155], [10.183, 4.946, 16.227], [9.605, 1.459, 22.318], [7.987, 1.654, 17.929], [7.852, 8.117, 21.828], [4.738, 3.926, 15.03], [4.353, 4.126, 23.417], [4.344, 2.87, 21.833], [6.103, 8.083, 23.779], [2.602, 1.461, 22.318], [1.172, 4.399, 18.993], [6.105, 6.709, 22.311], [4.352, 9.376, 23.414], [2.606, 5.276, 23.846], [4.561, 9.742, 18.474], [10.093, 2.013, 15.883], [0.85, 8.117, 21.83], [8.07, 7.938, 19.646], [9.356, 0.133, 18.165], [6.077, 5.724, 17.953], [6.106, 5.275, 23.84], [0.851, 2.867, 21.835], [9.747, 6.7, 20.154], [7.407, 0.288, 14.44], [6.104, 1.459, 22.316], [9.604, 2.832, 23.788], [2.6, 8.083, 23.786], [6.103, 0.023, 23.843], [2.604, 0.025, 23.844], [4.352, 0.344, 22.024], [7.852, 2.867, 21.832], [6.524, 4.372, 19.534], [8.652, 3.14, 16.432], [7.736, 2.761, 19.678], [0.775, 2.615, 19.644], [10.189, 5.553, 18.251], [7.077, 1.984, 15.462], [8.233, 6.577, 18.07], [0.853, 9.372, 23.415], [7.854, 9.371, 23.413], [9.604, 0.022, 23.845], [6.864, 4.219, 16.706], [2.615, 1.82, 20.136], [6.139, 7.213, 20.045], [0.929, 8.11, 19.709], [9.765, 9.312, 19.692], [7.854, 0.342, 22.026], [2.989, 0.578, 18.466], [5.248, 2.794, 16.456], [9.602, 8.08, 23.783], [4.183, 8.142, 19.682], [4.572, 4.444, 17.78], [7.855, 4.125, 23.413], [9.17, 3.766, 18.45], [9.602, 5.274, 23.842], [7.246, 0.999, 12.502], [0.854, 4.124, 23.419], [2.616, 6.937, 20.213], [6.102, 2.834, 23.784], [0.947, 1.103, 18.259], [0.854, 0.34, 22.025], [0.855, 5.589, 22.026], [2.602, 2.834, 23.79], [9.605, 6.708, 22.313], [4.345, 8.119, 21.83], [9.528, 1.704, 20.189], [4.352, 5.593, 22.025], [2.407, 9.461, 19.621], [6.077, 1.799, 20.217], [2.74, 6.079, 15.834], [4.534, 7.142, 18.004], [7.559, 3.543, 11.322], [0.737, 7.22, 17.949], [4.565, 3.352, 19.718], [9.826, 9.654, 16.621], [6.411, 5.159, 14.605], [8.482, 8.05, 16.256], [9.248, 10.274, 13.959], [0.4, 1.01, 14.307], [5.605, 9.926, 11.193], [6.286, 6.752, 16.096], [5.143, 0.248, 13.706], [7.678, 9.245, 18.251], [2.404, 0.507, 14.13], [9.259, 6.892, 14.699], [5.25, 8.737, 16.671], [8.951, 10.112, 11.788]]}, "structure_after_r2SCAN": {"cell_angstrom": [10.5, 10.5, 29.0], "elements": "O O O O Si O O Si Si Si O O Si O O O O Si Si O O O O O Si Si O Si O O O O O Si Si Si O Si Si Si Si O O O O O O Si O O O O O O O O O O Si Si Si O O Si O O Si O O O Si O O O Hf O O Hf O O O Hf O O Hf O Hf Hf O O O O Hf Hf Hf O O O Hf Hf O O O O O O O Hf Hf Hf Hf O O Hf Hf O O O O Hf O O Hf Hf O Hf O Hf O O O Hf O O O O O O Hf O O O O O Rb O Rb O Lu O Lu Lu O Lu O O O O O O Lu Lu", "tags": "010010111110011101101110100110101000000001110010011010100001000001101110212112121222212221121112211222222211111112221111121121121212121222221211111111111111111111", "positions_angstrom": [[6.782, 2.084, 7.393], [9.54, 8.512, 10.508], [2.41, 1.189, 8.191], [6.141, 0.869, 5.154], [1.824, 4.964, 11.972], [6.708, 7.78, 6.422], [6.068, 5.263, 12.38], [4.008, -0.06, 14.664], [10.363, 5.06, 9.728], [6.31, 8.5, 11.622], [1.097, 1.16, 10.378], [4.824, 8.987, 5.274], [7.979, 6.825, 6.84], [5.133, 2.142, 11.811], [5.023, 7.58, 12.008], [1.13, 5.613, 10.626], [10.348, 5.186, 8.075], [2.281, 0.448, 9.597], [8.565, 7.477, 9.803], [9.706, 1.882, 7.796], [4.255, 0.854, 16.009], [9.181, 4.118, 14.268], [9.029, 5.91, 10.157], [5.014, 4.557, 7.591], [4.585, 2.048, 10.279], [10.426, 5.354, 6.46], [1.465, 5.712, 6.008], [0.551, 2.398, 11.277], [2.102, 9.38, 9.26], [2.702, 5.34, 8.286], [10.223, 3.514, 10.32], [10.083, 3.88, 5.903], [10.417, 1.604, 12.536], [9.359, 0.531, 8.63], [7.016, 2.098, 5.78], [4.957, 0.007, 5.882], [5.346, 5.989, 5.332], [6.513, 0.741, 8.25], [1.21, 9.049, 7.914], [5.143, 7.518, 5.942], [9.977, 2.309, 6.249], [7.04, 7.761, 10.353], [4.119, 8.891, 15.076], [1.801, 3.344, 11.797], [9.336, 6.486, 5.965], [7.905, 10.429, 8.269], [3.592, 0.807, 10.401], [2.366, 6.455, 7.159], [0.948, 1.643, 5.914], [7.395, 8.887, 12.749], [5.927, 1.471, 9.56], [7.331, 5.355, 7.029], [1.013, 5.298, 13.354], [8.602, 1.874, 5.44], [4.021, 3.423, 9.67], [1.222, 7.476, 7.704], [6.362, 3.542, 5.38], [3.753, 7.246, 6.805], [2.174, 0.802, 6.594], [4.834, 5.998, 11.676], [5.979, 4.816, 6.31], [10.334, 9.829, 8.189], [5.356, 10.391, 7.479], [4.13, 4.898, 8.907], [1.809, 9.721, 6.566], [3.338, 5.516, 12.179], [5.858, 0.751, 12.234], [3.577, 0.885, 5.774], [9.114, 0.983, 10.136], [4.789, 5.847, 10.018], [10.299, 5.308, 14.455], [8.545, 7.534, 8.16], [8.927, 5.529, 21.79], [7.366, 9.256, 15.681], [3.675, 6.648, 22.086], [5.564, 1.676, 17.957], [10.882, 4.915, 15.964], [10.677, 1.397, 22.087], [8.972, 1.572, 17.781], [8.925, 8.056, 21.597], [5.454, 3.795, 14.749], [5.425, 4.065, 23.186], [5.417, 2.808, 21.603], [7.175, 8.021, 23.549], [3.675, 1.4, 22.088], [1.909, 4.232, 18.648], [7.177, 6.647, 22.081], [5.424, 9.314, 23.184], [3.678, 5.214, 23.616], [5.484, 9.449, 18.0], [10.883, 1.856, 15.945], [1.922, 8.055, 21.6], [9.092, 7.962, 19.351], [10.461, 0.154, 17.807], [6.934, 5.555, 17.755], [7.178, 5.213, 23.61], [1.923, 2.806, 21.605], [10.71, 6.65, 19.878], [7.621, 0.12, 14.339], [7.176, 1.398, 22.086], [10.676, 2.77, 23.558], [3.673, 8.022, 23.556], [7.175, -0.038, 23.613], [3.676, -0.036, 23.614], [5.425, 0.283, 21.794], [8.925, 2.805, 21.602], [7.415, 4.281, 19.336], [9.386, 3.048, 16.25], [8.756, 2.713, 19.472], [1.876, 2.48, 19.433], [11.005, 5.528, 17.984], [7.709, 1.802, 15.408], [9.09, 6.646, 17.735], [1.925, 9.31, 23.185], [8.926, 9.31, 23.183], [10.676, -0.04, 23.614], [7.585, 4.093, 16.444], [3.729, 1.754, 19.853], [7.179, 7.228, 19.797], [1.963, 8.009, 19.439], [10.886, 9.287, 19.349], [8.926, 0.28, 21.796], [4.045, 0.426, 18.07], [6.007, 2.745, 16.245], [10.675, 8.019, 23.552], [5.198, 8.049, 19.451], [5.379, 4.218, 17.604], [8.927, 4.064, 23.182], [9.773, 3.9, 18.117], [10.674, 5.213, 23.612], [7.436, 1.041, 12.448], [1.926, 4.062, 23.189], [3.644, 6.861, 20.016], [7.174, 2.773, 23.554], [1.968, 0.99, 18.058], [1.926, 0.279, 21.795], [1.928, 5.528, 21.796], [3.674, 2.772, 23.559], [10.678, 6.646, 22.083], [5.417, 8.057, 21.6], [10.589, 1.715, 19.942], [5.425, 5.531, 21.795], [3.434, 9.358, 19.322], [7.171, 1.665, 20.035], [3.291, 5.442, 15.62], [5.356, 6.838, 17.906], [7.531, 3.511, 10.687], [1.734, 7.072, 17.699], [5.586, 3.086, 19.487], [10.838, 9.63, 16.185], [7.096, 5.057, 14.283], [9.191, 8.203, 15.968], [9.43, 10.014, 13.936], [0.728, 0.552, 14.411], [5.653, 9.967, 11.262], [6.864, 6.498, 15.814], [5.417, 0.34, 13.784], [8.834, 9.297, 17.968], [2.715, 0.322, 13.849], [9.552, 6.708, 14.496], [5.679, 8.222, 16.256], [9.165, 10.169, 11.735]]}, "run_times": ["melt and quench of 2 cells with the learned potential PET-MAD, 64 runs (162 atoms): 2,003 to 5,338 s each on 4 vCPUs (AMD EPYC, Intel Xeon).", "r²SCAN relaxation, 128 runs (162 atoms): 145 to 901 s each on 16 vCPUs (AMD EPYC, Intel Xeon).", "HSE06 single point, 4 runs (162 atoms): 586 to 920 s each on 16 vCPUs (AMD EPYC, Intel Xeon)."]}